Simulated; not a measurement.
{"material": "amorphous Zn₆₂In₂₀Ga₁₃Sn₅ oxide", "nominal_atomic_percent": {"Ga": 5.87, "In": 9.03, "O": 54.85, "Sn": 2.26, "Zn": 27.99}, "how_its_cells_were_made": "The learned potential PET-MAD-S 1.6 cooled 6 melts of about 101 atoms (starting temperature 2700 to 3400 K) at 60 to 75 K/ps, with its pressure corrected to DFT's, to 45% of their starting temperature, and then to 300 K in a few ps. VASP, in r²SCAN+rVV10 without spin, then relaxed each glass's atoms and volume at 0 K. Springs kept the hot anions from pairing. So fast a quench leaves more disorder than a real glass has, and the composition may really crystallise or unmix.", "cell": "Number 3 of 6. One cell's values scatter about the glass's.", "atoms_in_the_cell": {"Ga": 6, "In": 10, "O": 57, "Sn": 2, "Zn": 29}, "structure": {"method": "A learned potential's quench, last relaxed in r²SCAN+rVV10 by our DFT code.", "cubic_cell_side_angstrom": 10.895, "positions_angstrom": {"Ga": [[6.52, 1.48, 2.66], [2.55, 10.76, 2.49], [4.69, 2.95, 4.55], [3.32, 8.26, 9.69], [10.71, 5.99, 9.86], [0.83, 1.93, 4.03]], "In": [[8.42, 6.75, 1.51], [7.35, 3.36, 6.45], [5.07, 3.23, 9.34], [2.74, 3.05, 1.57], [10.34, 2.51, 9.17], [7.99, 4.87, 9.33], [10.69, 0.57, 0.94], [0.48, 10.15, 8.98], [4.7, 5.62, 7.18], [8.12, 8.95, 9.74]], "O": [[6.62, 7.63, 8.97], [7.26, 6.17, 3.27], [0.8, 10.22, 2.18], [5.52, 7.14, 5.99], [8.82, 3.42, 4.93], [0.93, 1.06, 10.13], [4.1, 6.79, 3.42], [3.53, 7.55, 7.98], [8.35, 6.86, 5.93], [5.12, 10.44, 6.71], [1.51, 6.24, 9.37], [3.22, 9.36, 5.16], [3.83, 2.37, 6.14], [9.93, 4.34, 10.17], [10.66, 0.65, 4.88], [3.61, 4.47, 8.54], [1.04, 5.12, 3.67], [3.2, 1.06, 1.25], [6.37, 4.51, 7.96], [10.3, 6.92, 0.49], [5.31, 1.22, 4.13], [7.04, 5.72, 0.18], [6.64, 3.29, 2.61], [7.25, 8.46, 0.75], [3.56, 3.7, 3.37], [2.89, 5.44, 6.09], [4.29, 3.91, 0.34], [0.02, 8.27, 5.11], [4.3, 1.35, 9.12], [1.84, 9.16, 10.24], [1.28, 2.77, 8.13], [10.13, 0.71, 8.0], [5.74, 4.28, 5.31], [6.31, 0.47, 1.14], [1.97, 0.06, 7.04], [9.97, 9.73, 10.57], [3.88, 6.97, 0.06], [1.3, 7.61, 2.25], [2.44, 0.89, 4.05], [0.57, 2.25, 2.23], [9.3, 6.65, 8.79], [4.68, 9.48, 9.99], [7.54, 1.22, 6.16], [0.88, 3.02, 5.52], [8.03, 0.56, 3.2], [8.59, 9.09, 7.54], [6.47, 9.2, 4.06], [1.49, 4.47, 0.73], [7.29, 0.01, 9.22], [9.47, 4.96, 2.15], [9.33, 1.91, 0.22], [3.82, 9.46, 2.18], [0.64, 8.49, 7.66], [6.93, 3.11, 10.23], [9.04, 3.59, 7.73], [0.11, 5.9, 6.58], [9.01, 8.41, 2.84]], "Sn": [[9.87, 7.56, 7.01], [3.51, 0.45, 5.77]], "Zn": [[4.36, 8.6, 6.62], [5.41, 10.7, 8.68], [2.46, 1.59, 9.12], [1.84, 6.49, 7.5], [6.15, 4.17, 0.99], [5.82, 7.33, 10.71], [8.35, 0.16, 7.56], [3.18, 7.54, 1.81], [2.39, 3.66, 6.82], [10.83, 8.83, 3.24], [1.37, 9.34, 5.99], [8.13, 4.38, 3.4], [7.89, 7.76, 4.31], [7.5, 1.31, 10.67], [7.03, 7.62, 7.15], [10.27, 4.12, 6.16], [6.5, 10.79, 5.16], [0.48, 1.38, 6.64], [4.56, 10.68, 0.58], [0.56, 8.48, 0.61], [2.89, 5.21, 10.34], [10.26, 3.55, 1.14], [5.66, 5.98, 4.24], [4.62, 8.67, 3.81], [0.51, 6.48, 4.72], [8.94, 1.4, 4.66], [0.54, 5.79, 1.92], [2.87, 5.39, 4.09], [7.52, 9.72, 2.28]]}}, "density": {"method": "The volume that VASP's r²SCAN+rVV10 gave after the learned potential's quench.", "known_error": "It was 4% from the measured density (root mean square) in 45 oxide glasses and dense films.", "g_per_cm3": 5.92}, "thermal_conductivity": {"method": "Calculated by the harmonic theory of Allen and Feldman, in r²SCAN+rVV10 without spin, by our plane-wave PAW DFT code. That relaxed the cell's atoms again at its volume, to 0.003 eV/Å, and found its force constants by perturbation theory, at 500 eV and Γ. They were interpolated to 4×4×4 wavevectors, with the long-ranged forces of the Born charges. A mode's diffusivity sums its couplings to the others by the heat flux, and we gave that sum's delta function a Gaussian's standard deviation of 0.91 meV, which is four spacings of the lower half of the modes. The modes have Bose–Einstein statistics, and the structure is frozen at every temperature. Anharmonicity, the long free paths of sound waves, any electrons' heat and a film's interfaces are left out.", "known_error": "It usually reads low, and it failed its check on films. For about 55 bulk oxide glasses at room temperature, it gave a median 0.8 of the measured value, and 0.65 to 1.1 for eight in ten. About a quarter of those were measured as diffusivities, which we multiplied by our own heat capacities. For 19 oxide and nitride films the median was 0.8 too, but that range was 0.5 to 1.6, and it predicted the changes between one laboratory's films no better than assuming none. In–Zn and In–Ga–Zn oxides read 0.45 to 0.75, and no oxide of Hf or Zr could be checked. Other temperatures are nearly unchecked, and the cold values can be much lower still, as Si₃N₄'s was at 100 K.", "at_300_k_w_per_m_k": 0.78, "along_x_y_and_z_at_300_k_w_per_m_k": [0.802, 0.769, 0.769], "by_temperature_w_per_m_k": {"100 K": 0.469, "150 K": 0.598, "200 K": 0.683, "250 K": 0.741, "300 K": 0.78, "400 K": 0.828, "500 K": 0.853, "600 K": 0.868}}, "dielectric_response": {"method": "Perturbation theory in r²SCAN+rVV10 by our DFT code, on a shifted 2×2×2 mesh, with the ions' part from the harmonic modes at Γ. One soft mode can dominate that part in a cell.", "known_error": "These weren't themselves checked against measurements. In 356 oxide cells both constants were a median 2% above those of a method in VASP, whose static constant erred by about 25% against measured oxides. That one was 1.6 to 1.8 times too high for five of nine films with much La or Zr, and only 0.4 to 0.6 of the four highest measured constants, those of Nb₂O₅, SrTa₂O₆, LaLuO₃ and a bismuth borate.", "electronic_dielectric_constant": 4.24, "static_dielectric_constant": 15.7, "mean_born_charges_e": {"Ga": 2.79, "In": 3.17, "O": -2.06, "Sn": 3.85, "Zn": 2.11}}, "run_times": ["r²SCAN+rVV10 relaxation, perturbation theory with a field and Allen–Feldman sums in our DFT code (104 atoms): 756 s on 16 vCPUs (AMD EPYC)."]}